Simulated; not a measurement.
{"formula": "YBr2F", "space_group": "P6_3/mmc", "property": "relaxed structure and formation energy", "method": {"name": "r²SCAN+rVV10", "program": "dft", "known_error": "On layered crystals in our tests, it missed measured formation enthalpies by 0.08 eV per atom and volumes by 1.9% on average. Its competing phases and elements may have used any of our builds. Put on one zero, their energies agreed within 0.13 meV per atom in nine of ten, but about one magnetic run in fifty ended in another state."}, "notes": ["A learned potential took the relaxation's first steps, and DFT finished it. No distortion of lower symmetry was looked for, except any that an order of spins or orbitals brings, so the crystal may be unstable against one.", "The hull is built from a list of measured and predicted phases of these elements, in the same method. Most of those were relaxed by a learned potential and then loosely by DFT, which in a few left the potential's cell as it was.", "In our tests the cohesive energies of 22 transition metals missed by 0.4 eV per atom on average, and a compound carries its elements' errors in proportion.", "The formation energy is relative to hcp Y (ferromagnetic in r²SCAN+rVV10, unlike the real metal; the moments lower that metal by about 40 meV per Y atom), solid Br₂ and F₂ molecules.", "The gap of a halide in r²SCAN+rVV10 is typically 25 to 35% too narrow, by our tests."], "structure": {"cell": {"a": 3.953, "c": 13.991}, "sites": [["Y", "2b", 0, 0, 0.25], ["Br", "4f", "1/3", "2/3", 0.6124], ["F", "2c", "1/3", "2/3", 0.25]], "relaxed_in": "r²SCAN+rVV10", "before_relaxation": {"source": "a calculated one, made by putting other elements into a structure from the Materials Project or the Crystallography Open Database and relaxing it with the learned potential PET-OMat", "space_group": "P6_3/mmc", "cell": {"a": 4.003, "c": 14.701}, "sites": [["Y", "2b", 0, 0, 0.25], ["Br", "4f", "1/3", "2/3", 0.6187], ["F", "2c", "1/3", "2/3", 0.25]]}}, "values": {"formation_energy_eV_per_atom": -2.944, "energy_above_hull_meV_per_atom": 0, "cohesive_energy_eV_per_atom": 4.99, "band_gap_eV": 4.22, "gap_is_direct": true, "least_direct_gap_eV": 4.22, "density_g_per_cm3": 4.69, "volume_Å3_per_atom": 23.67, "magnetic_order": "none", "dimensions_of_bonding": 2, "is_polar": false, "nearest_neighbours_Å": {"Y–F": 2.28, "Y–Br": 2.99}, "neighbours": {"Y": "3 F at 2.28 Å and 6 Br at 2.99 Å", "Br": "3 Y at 2.99 Å", "F": "3 Y at 2.28 Å"}, "shortest_distances_of_other_pairs_Å": {"Y–Y": 3.95}, "lowest_mixture_of_other_formulas": [{"formula": "YBr3", "space_group": "C2/m", "share_of_atoms": 0.667, "formation_energy_eV_per_atom": -2.13, "structure_is_from": "the Materials Project"}, {"formula": "YF3", "space_group": "Pnma", "share_of_atoms": 0.333, "formation_energy_eV_per_atom": -4.542, "structure_is_from": "the Materials Project"}], "energy_above_that_mixture_meV_per_atom": -10}, "notes_on_the_results": {"notes": ["Through its 6 Br and 3 F, Y shares faces with 6 Y.", "The strongest bonds, judged by their lengths, form layers, and the shortest contact between those is Br–Br at 3.89 Å.", "Another structure of this formula, one from Alexandria in space group Immm, lies 51 meV per atom above the crystal.", "The relaxed crystal is itself among the listed phases, one from our own calculations.", "No moments survive from a start with parallel spins.", "The band gap is direct, at Γ."]}, "run_times": {"relaxation_and_ground_state": ["The learned potential PET-MAD, first guess at the structure, which DFT may not use (8 atoms): 11 s on 4 vCPUs (Intel Xeon).", "r²SCAN+rVV10 single point (8 atoms, 72 k-points, spin-polarised): 20 s on 4 vCPUs (Intel Xeon).", "r²SCAN+rVV10 relaxation (8 atoms, 72 k-points, 7 steps): 22 s on 4 vCPUs (Intel Xeon).", "r²SCAN+rVV10 relaxation (8 atoms, 300 k-points, 2 steps): 5 s on 16 vCPUs (Intel Xeon).", "r²SCAN+rVV10 single point with band energies, 2 runs (8 atoms, 72 k-points): 3 s (bands at 3 k-points) and 28 s (bands at 56 k-points) on 4 vCPUs (Intel Xeon).", "Together these used 6.9 vCPU-minutes."]}}